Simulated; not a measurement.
{"formula": "Ra2OsO4", "space_group": "I4/mmm", "property": "a calculation that gave no result", "of": {"calculation": "magnetocrystalline anisotropy", "settings": {"functional": "r2SCAN", "self-consistent": false}}, "method": {"name": "magnetocrystalline anisotropy, for the crystal as relaxed in r²SCAN", "program": "dft"}, "notes": ["The remaining notes are on the crystal's structure and ground state.", "Nearly all the compounds of Ra from which the hull is built are copies of like elements' compounds, so a missing competing phase is likelier than usual.", "Without a U, r²SCAN can turn an insulating oxide or halide with moments into a metal.", "The magnetic orders were compared without spin–orbit coupling, which is strong on Os, and can change which is lowest.", "r²SCAN can give a metal moments that are too large, or that the real one lacks, and can choose the wrong order."], "caution": "The crystal's structure or ground state is in some doubt; see the notes after the results.", "structure": {"cell": {"a": 4.074, "c": 13.821}, "sites": [["Ra", "4e", 0, 0, 0.3554], ["Os", "2a", 0, 0, 0], ["O", "4c", 0, 0.5, 0], ["O", "4e", 0, 0, 0.1479]], "relaxed_in": "r²SCAN", "starting_structure": "a guess, made by putting other elements into another crystal's structure, with its cell estimated from like compounds, by learned potentials and a fit to DFT's volumes"}, "ground_state": {"method": "r²SCAN", "program": "dft", "energy_above_hull_meV_per_atom": 70, "magnetic_order": "antiferromagnetic", "kind_of_order_is_decided_in_this_method": false}, "notes_on_the_results": {"notes": ["The anisotropy is not settled, since the spins' response to spin–orbit coupling could not be solved.", "The remaining notes are on the crystal's structure and ground state.", "The magnetic order is undecided, since the states that were compared may fill their orbitals differently.", "In its magnetic order, a distortion strains the crystal by up to 0.7%, which is averaged out in the structure that is given.", "By the formula's charges, its Os has four 5d electrons, and in an octahedron spin–orbit coupling usually leaves such an ion with no moment (J = 0). So the real crystal may well have no moments on Os, and no order of them. In our tests K₂OsBr₆ and Ba₂YIrO₆ kept their moments even with the coupling, though both are really non-magnetic (Warzanowski et al., doi:10.1103/PhysRevB.108.125120, 2023; and Hammerath et al., arXiv:1707.06027, 2017)."]}, "run_times": {"this_calculation": ["r²SCAN single point with force-theorem magnetic anisotropy, stopped by an error (14 atoms, 200 k-points, spin-polarised): 1.7 min on 16 vCPUs (Intel Xeon)."]}}